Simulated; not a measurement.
{"formula": "In5SnSb3Te", "space_group": "P1", "property": "effective masses", "method": {"name": "r²SCAN+rVV10 without spin–orbit coupling or phonons, as the bare bands' conductivity masses, averaged over each edge's carriers at 300 K", "program": "The DFT code and BoltzTraP2 26.3.1", "known_error": "Our tests don't cover masses that fail their checks, or that are from a gap under 0.1 eV."}, "notes": ["Carrier masses, by BoltzTraP2 on the DFT code's bands in r²SCAN+rVV10 without spin–orbit coupling, whose gap is 0.08 eV. They are averaged over the carriers in all of a band edge's valleys at 300 K, with one relaxation time. The figures in these notes are only a guide, and aren't given as values.", "The remaining notes are on the crystal's structure and ground state.", "Without spin–orbit coupling, a narrow gap in r²SCAN+rVV10 of a compound of Sb, Te, Hg or Tl can be too wide as well as too narrow."], "caution": "Some of these results are doubtful; see the notes after them.", "values": {"electron_mass_mₑ": null, "hole_mass_mₑ": null}, "structure": {"cell": {"a": 6.549, "b": 8.034, "c": 8.017, "alpha": 80.25, "beta": 65.87, "gamma": 65.92}, "sites": [["In", "1a", 0, 0, 0], ["In", "1a", 0.1793, 0.4049, 0.201], ["In", "1a", 0.3926, 0.8074, 0.385], ["In", "1a", 0.602, 0.1951, 0.5753], ["In", "1a", 0.7985, 0.6151, 0.7836], ["Sn", "1a", 0.0499, 0.1037, 0.2897], ["Sb", "1a", 0.2497, 0.5044, 0.49], ["Sb", "1a", 0.4368, 0.9036, 0.6896], ["Sb", "1a", 0.8452, 0.704, 0.0877], ["Te", "1a", 0.642, 0.3071, 0.8876]], "relaxed_in": "r²SCAN+rVV10", "starting_structure": "a calculated one from the Materials Project"}, "ground_state": {"method": "r²SCAN+rVV10", "program": "dft", "energy_above_hull_meV_per_atom": 10, "magnetic_order": "none"}, "notes_on_the_results": {"notes": ["Electrons, whose edge lies at Γ: 0.017 mₑ at 13° from the normal to the ac plane and 0.018 across that direction, with a harmonic mean of 0.018. Their density-of-states mass, with all bands and valleys, is 0.015 mₑ. At the edge's own wavevector, the next band lies 2.73 eV higher. Among the states within 0.1 eV of the edge, that vertical distance falls to about 2.56 eV.", "Holes, whose edge lies at Γ: 0.25 mₑ at 19° from [1−10], 0.40 at 15° from a and 0.67 at 17° from the normal to the ab plane, with a harmonic mean of 0.38. Their density-of-states mass, with all bands and valleys, is 0.75 mₑ. At the edge's own wavevector, the next band lies 0.04 eV lower. Among the states within 0.1 eV of the edge, that vertical distance falls to about 0.01 eV.", "The interpolation failed our checks on a uniform k-mesh of 175 points, so these masses are from one of 504, with any finer points near the band edges.", "With a gap under 0.1 eV the masses are unsure, since a slight error in the levels could close it, or change a light mass greatly.", "A check of the slopes at some points suggests that the interpolation makes the electrons about 8% too heavy."]}, "run_times": {"this_property": ["r²SCAN+rVV10 single point with band energies, 10 runs (10 atoms, 150 k-points): from 27 s (bands at 88 k-points) to 90 s (bands at 796 k-points) on 16 vCPUs (AMD EPYC), summing to 8.4 min.", "BoltzTraP2, band interpolation and Boltzmann transport (10 atoms, 4 bands, 629 irreducible k-points): 8 s on 4 vCPUs (AMD EPYC).", "BoltzTraP2, band interpolation and Boltzmann transport (10 atoms, 4 bands, 1,785 irreducible k-points): 21 s on 32 vCPUs (AMD EPYC).", "Together these used 2.4 vCPU-hours."]}}